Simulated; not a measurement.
{"formula": "NaLiSe", "space_group": "Pnma", "property": "band gap under pressure", "method": {"name": "r²SCAN, from cells of slightly less and more volume with the shape and atoms relaxed, at 0 K", "program": "dft", "known_error": "In our tests of r²SCAN on nine mostly stiff crystals without moments, the gap's dE/d ln V was on average 1.0 eV from the measured one and its dE/dP 7 meV per GPa, though a soft crystal's error per GPa can be many times that."}, "notes": ["The remaining notes are on the crystal's structure and ground state.", "The gap in r²SCAN is typically 20 to 30% too narrow, by our tests."], "structure": {"cell": {"a": 7.143, "b": 4.241, "c": 7.718}, "sites": [["Na", "4c", 0.0149, 0.25, 0.1833], ["Li", "4c", 0.1428, 0.25, 0.5715], ["Se", "4c", 0.2777, 0.25, 0.8926]], "relaxed_in": "r²SCAN", "starting_structure": "a calculated one from the Materials Project"}, "values": {"gap_slope_with_pressure_meV_per_GPa": 133, "gap_slope_with_log_volume_eV": -4.42, "least_direct_gap_slope_with_log_volume_eV": -4.42, "hydrostatic_bulk_modulus_GPa": 33.2}, "ground_state": {"method": "r²SCAN", "program": "dft", "energy_above_hull_meV_per_atom": 0, "band_gap_eV": 3.28, "magnetic_order": "none"}, "notes_on_the_results": {"notes": ["With 2% less and more volume (steps of 0.02 in ln V), and the shape and atoms relaxed, the pressure changes by +0.69 and −0.63 GPa, which is a bulk modulus of 33.2 GPa. Each 1% of volume changes a by 0.33%, b by 0.25% and c by 0.42%.", "The r²SCAN gap changes by +89 meV when squeezed and by −87 meV when stretched, so dE/d ln V is −4.42 eV and dE/dP is 133.2 meV per GPa.", "The gap stays direct, so the least direct gap has nearly the same slope."]}, "run_times": {"this_property": ["r²SCAN relaxation in a fixed cell, 6 runs (12 atoms, 168 k-points): from 8 s (2 steps) to 13 s (3 steps) on 16 vCPUs (AMD EPYC), summing to 62 s.", "r²SCAN single point with band energies, 3 runs (12 atoms, 54 k-points, bands at 54 k-points): 15 s each on 4 vCPUs (AMD EPYC), summing to 45 s.", "Together these used 20 vCPU-minutes."]}}